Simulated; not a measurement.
{"film": "amorphous In–Al oxide (In:Al = 2:1)", "defect": "one added H", "series": "Added H atoms in amorphous In–Al oxide (In:Al = 2:1), from site to site", "method": "Plane-wave PAW DFT in our DFT code, at the one k-point (¼, ¼, ¼) and at the film's own fixed lattice. r²SCAN found the structures, with the middle of a smooth cutoff at 330 eV in the searches and then at 540 eV. HSE06, DD-PBE0 and HISS are single points at those structures, at 510 eV. DD-PBE0 has 1/ε∞ = 0.284 of exact exchange, by the film's calculated ε∞, and HISS is a double range-separated hybrid. An even number of electrons was relaxed without spin, and then tested for a lower magnetic state in r²SCAN, but in the hybrids only at saddles with a narrow gap. \"HSE06, relaxed\" is no single point, but has each structure converged again in HSE06. At each charge DFT relaxed starting structures about the site, and for a full shell that stayed there a learned potential proposed more. The lowest form at the site was taken, which needn't be the lowest in the cell. Where hops were searched, it then settled, step by step, into any lower minimum that it reaches with its electrons kept, either over less than 0.2 eV or, if that minimum is no hop away, by a way no higher than its lowest hop. Values are for the settled form unless they say otherwise. H was searched throughout one sphere, of radius 3.5 Å about an O, so its forms lie at different places. At +1 it's a hydroxyl. At −1 it was searched as H⁻ on metal, and separately as a hydroxyl beside two electrons that metals trap within 4.2 Å of the H, and a level takes the lower of those in each method unless it says otherwise. That second search mostly began by drawing two metals together as the O between them made way, or by making room for a lone pair on any Sn, Sb or Ge. It had no learned potential, hops or settling, so how fast its form arises is unknown, and charge 0 wasn't started from it. A formation energy has the Fermi level at the conduction edge, counts O from ½O₂ and H from ½H₂ at rest, and has Kumagai and Oba's correction for a charge's images. A level (q/q′) is the Fermi level at which those charges tie. Levels are counted from the same method's conduction edge in the perfect cell, with its atoms at rest, so a negative one is in the gap and a positive one in the band. That edge is at Γ, from a 2×2×2 mesh. Electrons that spread over more than a quarter of the atoms are the band's, and give no value. Atoms' shares and charges, lengths and harmonic wavenumbers are r²SCAN's. A free energy adds the ideal gas and three modes for each atom that comes or goes, and no other change in the film's vibrations or edges. To see whether the glass itself had relaxed, each full shell's form was undone, with any missing O put back in the best of up to 25 holes. A form one hop away wasn't, and may include such a gain. It's the end of one of the lowest few hops, and others may end lower. A metal counts as bonded to O and to H within 2.65 and 2.45 Å for In and 2.35 and 2.2 Å for Al. A bond to O is broken or made if it passes that by 0.15 Å on both sides. Coordinates are in Å from the O, the vacant site, the H or the middle of two H.", "film's_making": "The film is modelled by 6 cubic and periodic cells of 150 atoms, with no surface and no hydrogen of their own. They're fully oxidised (In at +3, Al at +3), so no cation dopes them, and they have no carriers. A learned potential cooled each from a melt, at 30 K/ps from 1,900 to 700 K, at no pressure. Its cations began mixed at random, and cells so small can't show whether they would separate. r²SCAN relaxed the cells to zero pressure, though a cube keeps a shear stress, mostly of 1 to 2 GPa, and aged them: it put a vacancy (neutral, and +2) or a proton at each O, or a hydride beside each metal atom, relaxed, undid that and relaxed again, and kept forms that were over 0.04 eV lower with no O–O or metal–metal bond. A wider search can still find lower ones. A sputtered or ALD film isn't made so, and its structure may differ.", "known_errors": "A random sample of defects was repeated, across some tens of amorphous oxides of In or Sn with various other cations. At the same structures, 34 r²SCAN levels differed in VASP by 0.03 eV, and 70 formation energies by 0.05 (root mean squares; 2 and 4% of the gap). From each method's conduction edge, 136 levels lay on average 0.53 eV higher in r²SCAN than in the RPA with G₀W₀'s edge, and 0.38 higher in HSE06 (20 and 14% of G₀W₀'s gap). DD-PBE0's and HISS's differed from the RPA's by 2 and 4% of it (root mean squares), though their gaps are 19 and 23% wider. None of those was a one-electron level, or that of a hydroxyl's own search. At 16 sites in ten oxides with other cations than In, Ga and Zn, about 50% more starts were added to r²SCAN's search for a hydroxyl at −1. Fourteen kept their energy within 0.05 eV. One came out 0.09 eV higher, and one 0.74 lower, which lowers its level by about a third of r²SCAN's gap. The following tests are of the same methods in amorphous In–Ga–Zn oxides. At 34 sites r²SCAN's search was repeated with twice the effort and another seed. Of their 60 forms, 49 kept their energy within 0.05 eV. Seven came out lower, by up to 0.4 eV (about 30% of r²SCAN's gap), and four higher, by up to 0.75. Forms in five compositions were relaxed again in cells eight times as large, in r²SCAN at the lower cutoff and with no new search. Some bare vacancies then gave their electrons to the band, and fell by 0.4 to 1.5 eV (30% of r²SCAN's gap or more), so the small cell can hold forms that a film wouldn't. They were all three neutral ones whose filled level lay within 0.3 eV of the conduction edge, three of 13 from there to 0.7, and seven of nine at +1 within 0.6, but none of 13 deeper forms. With electrons kept at the defect, 39 levels moved by 0.05 eV (root mean square; 4% of that gap), and 81 formation energies by 0.06, but 20 others, in which more than five atoms move over 0.5 Å, by 0.18 (15%). Those tests were made before the hydroxyl was searched at −1. With about twice the starts its energy stayed within 0.05 eV at 17 of 24 sites, fell at six, by up to 0.3 eV (about 25% of r²SCAN's gap), and rose at one, by 0.4. A site then also starts from the whole cell's other minima, which lowered about one in eight, by a median of 0.3 eV and up to 1.2. Others may be missed by as much. In cells eight times as large, 20 forms with two electrons trapped beside one H were relaxed again too. Five of the nine whose filled level lay over r²SCAN's conduction edge or within 0.3 eV of it gave them to the band, but none of 11 deeper ones. With their electrons kept, their levels moved by 0.05 eV (root mean square; 3% of r²SCAN's gap). With the hydroxyl, 13 r²SCAN levels differed in VASP by 0.02 eV (2% of the gap), and 11 lay on average 0.57 eV over the RPA's, HSE06's 0.36 over, DD-PBE0's 0.04 under and HISS's 0.06 over (19, 12, 1 and 2% of G₀W₀'s gap). The correction for images puts its whole charge at the H, which by a model of two point charges lowers its level by about 0.02 eV.", "lab_check": "Nothing that this method gives for defects in this film has been checked against measurements. Against six measured amorphous oxides with Sn or Mg, HSE06's gaps were on average 31% too narrow, and HISS's and DD-PBE0's 12 and 15% off (root mean squares). What follows is of the same method in oxides of In, Ga and Zn alone. We found no measured thermodynamic level or formation energy of this defect in an amorphous film, so those and their trends with composition are unchecked. r²SCAN and HSE06 make H a shallow donor in crystalline ZnO, In₂O₃ and β-Ga₂O₃, as H or muonium is observed to be, while DD-PBE0 and HISS put its (+1/−1) level 0.3 eV under β-Ga₂O₃'s conduction edge. In dense amorphous InGaZnO₄ each method makes the lowest H⁺ stabler than the lowest H⁻ up to the conduction edge, in all eight cells, and in HSE06 no neutral atom was stable at any of 58 sites, as measured carriers and muons imply. A hydroxyl beside two trapped electrons, which was searched after that check, is stabler than the cell's lowest H⁺ at the edge in one of them in DD-PBE0 and HISS, and in none in r²SCAN or HSE06. With no bar set, H⁻'s filled level there (at the 50 or so sites where it stood out from the valence band) was on average 27% shallower in HSE06 than a measured state that grows with H but may be OH's, and 3 to 6% deeper in HISS and DD-PBE0. Five of hydrogen's harmonic wavenumbers in crystalline ZnO and In₂O₃ were 5.3% from measured ones in r²SCAN (root mean square, with the stretches' anharmonicity taken out), which just misses our bar of 5%. HSE06's gap of amorphous InGaZnO₄ is 21% under measured ones, and DD-PBE0's and HISS's are 8 to 9% over.", "cell": {"atoms": "In40 Al20 O90", "side_Å": 12.48, "film's_density_g/cm³": 5.73}, "site": "cell 1, site 133, an O that was chosen at random, apart from its cell's others", "cell's_gap_eV": {"r²SCAN": 1.71, "HSE06": 2.71, "DD-PBE0": 3.73, "HISS": 3.64, "HSE06, relaxed": 2.75}, "calculated_static_permittivity_in_the_correction": 13.7, "charges": [{"charge": "+1", "starting_structures": "60, of which 14 went to another place or bonding", "hydrogen_is": "a hydroxyl", "hydrogen": [{"nearest_O_Å": 1.015, "next_O_Å": 1.52, "between_those_O_Å": 2.52, "nearest_O's_metals": "Al at 1.99 Å (5 O), In at 2.22 Å (5 O), In at 2.35 Å (6 O)", "Bader_charge_e": 0.61}], "from_the_chosen_site_Å": 3.43, "film's_change": {"furthest_move": "In by 0.40 Å", "bonds_made": "1 In–O"}, "atoms_within_3.5_Å_xyz": "H 0.00 0.00 0.00; O 0.56 0.38 0.75; O -0.93 -0.37 -1.14; In 0.75 2.18 -0.74; Al -0.43 0.29 2.48; In 1.69 -1.46 1.29; In -2.65 0.49 -0.12; O -1.76 1.30 1.68; In -1.13 -2.42 -0.92; O -1.53 2.19 -1.02; O 0.17 -1.41 2.65; O 0.94 1.22 -2.68; O 0.57 -3.06 0.33; In -1.11 0.50 -3.07; O -2.84 -1.44 0.89; O 2.98 -1.54 -0.31; O 2.86 1.83 -0.75", "H's_wavenumbers_cm⁻¹": [2703, 1262, 1103], "formation_energy_eV": {"r²SCAN": -0.84, "HSE06": -0.72, "DD-PBE0": -0.3, "HISS": -0.4, "HSE06, relaxed": -0.67}, "of_which_the_images'_correction_in_r²SCAN_eV": 0.11, "to_add_for_a_free_energy_eV": {"for its H, against 0.05 bar of H₂": {"100 °C": 0.43}}}, {"charge": "0", "searched_without": "any start from the hydroxyl beside trapped electrons, which with one electron may be a form too, and the lowest", "starting_structures": "2, of which 2 gave electrons to the conduction band", "no_form": "r²SCAN found none here, and the hybrids weren't tried."}, {"charge": "−1", "searched_as": "H⁻ on metal", "starting_structures": "45, of which 3 went to another place or bonding and 7 gave electrons to the conduction band", "hydrogen_is": "H on metal", "hydrogen": [{"nearest_O_Å": 2.64, "its_metals": "In at 1.78 Å (5 O)", "Bader_charge_e": -0.44}], "from_the_chosen_site_Å": 3.09, "film's_change": {"furthest_move": "O by 0.35 Å"}, "atoms_within_3.5_Å_xyz": "H 0.00 0.00 0.00; In 0.26 1.75 -0.20; O -0.63 -1.34 -2.19; O 0.40 -0.92 2.46; Al 0.91 -1.93 -1.64; O 2.43 1.16 0.60; O 0.76 1.47 -2.28; O 1.05 -2.64 -0.04; O -1.94 2.13 -0.07; O -2.10 -2.06 0.20; In -0.42 -2.56 1.44; O 2.29 -0.83 -1.73; O 0.16 2.37 1.90; Al -2.21 -1.49 -1.47; Al 3.15 -0.06 -0.42; In 1.78 0.54 2.65; In -0.97 0.62 -3.11; O -2.88 0.08 -1.87", "H's_wavenumbers_cm⁻¹": [1606, 687, 614], "highest_filled_Kohn–Sham_level_with_over_8%_on_H,_where_near_or_over_the_valence_edge_eV": {"r²SCAN": -1.06, "HSE06": -1.84, "DD-PBE0": -2.81, "HISS": -2.58, "HSE06, relaxed": -1.92}, "formation_energy_eV": {"r²SCAN": 1.25, "HSE06": 1.08, "DD-PBE0": 0.63, "HISS": 0.68, "HSE06, relaxed": 1.05}, "of_which_the_images'_correction_in_r²SCAN_eV": 0.11, "to_add_for_a_free_energy_eV": {"for its H, against 0.05 bar of H₂": {"100 °C": 0.29, "250 °C": 0.41}}}, {"charge": "−1", "searched_as": "a hydroxyl beside two trapped electrons", "starting_structures": "86, of which 20 went to another place or bonding, 36 gave electrons to the conduction band and 6 trapped their charge elsewhere in the film", "hydrogen_is": "a hydroxyl", "hydrogen": [{"nearest_O_Å": 0.985, "next_O_Å": 1.93, "between_those_O_Å": 2.85, "nearest_O's_metals": "In at 2.10 Å (6 O), In at 2.39 Å (6 O), In at 2.49 Å (6 O)", "Bader_charge_e": 0.59}], "trapped_electrons": {"of_the_highest_filled_level": "In with 3 O has 17% (and gains 0.50 e)"}, "from_the_chosen_site_Å": 3.44, "film's_change": {"furthest_move": "O by 0.90 Å", "move_over_0.5_Å": "2 O", "bonds_broken": "1 In–O", "bonds_made": "3 In–O"}, "atoms_within_3.5_Å_xyz": "H 0.00 0.00 0.00; O -0.48 -0.30 0.81; O 0.82 1.32 -1.15; In 0.70 2.36 0.81; In -1.20 -2.26 0.55; In -1.67 0.67 -1.91; O 0.47 -2.59 -0.94; In 1.39 -0.89 2.35; O -1.55 2.46 0.46; In -2.61 0.73 1.16; O 0.87 1.16 2.63; O -0.36 -0.48 -3.10; O 2.79 -1.18 0.87; O -2.97 -1.20 -0.54; Al 0.37 -2.00 -2.60; O 0.53 -2.86 1.74", "H's_wavenumbers_cm⁻¹": [3339, 960, 863], "trapped_electrons'_Kohn–Sham_level_eV": {"r²SCAN": 0.36, "HSE06": 0.12, "DD-PBE0": -0.6, "HISS": 0.03, "HSE06, relaxed": -0.34}, "formation_energy_eV": {"r²SCAN": 0.73, "HSE06": 0.82, "DD-PBE0": 0.57, "HISS": 1.12, "HSE06, relaxed": 0.66}, "of_which_the_images'_correction_in_r²SCAN_eV": 0.05, "to_add_for_a_free_energy_eV": {"for its H, against 0.05 bar of H₂": {"100 °C": 0.44}}, "relaxed_at_+1,_in_r²SCAN_at_the_lower_cutoff": {"over_the_form_given_at_+1_eV": 0.76, "film's_furthest_atom_from_its_first_place_Å": 0.95}}], "level_(+1/−1)_from_the_conduction_edge_eV": {"r²SCAN": 0.79, "HSE06": 0.77, "DD-PBE0": 0.43, "HISS": 0.54, "HSE06, relaxed": 0.66}, "that_level_with_each_form_at_−1_eV": {"searched as H⁻ on metal": {"r²SCAN": 1.04, "HSE06": 0.9, "DD-PBE0": 0.46, "HISS": 0.54, "HSE06, relaxed": 0.86}, "searched as a hydroxyl beside two trapped electrons": {"r²SCAN": 0.79, "HSE06": 0.77, "DD-PBE0": 0.43, "HISS": 0.76, "HSE06, relaxed": 0.66}}, "stable_charge_at_the_conduction_edge,_before_any_hop": {"r²SCAN": "+1", "HSE06": "+1", "DD-PBE0": "+1", "HISS": "+1", "HSE06, relaxed": "+1"}, "those_methods_agree_on_it": true, "notes": ["In the second form at −1, in r²SCAN, HSE06 and HISS, the highest filled level lies over the conduction edge or within 0.3 eV of it, so in a larger cell the band may take its electrons."], "note_on_the_runs": "A run of rough relaxations has up to four, with the time of all and the steps of the longest.", "run_times": ["rough r²SCAN relaxations of a search, in our DFT code, 58 runs (150 to 151 atoms): 67 to 2,357 s each on 4 vCPUs (AMD EPYC, Intel Xeon).", "relaxations with a learned potential, and not DFT, 2 runs (151 atoms): 7 to 12 s each on one shared H100.", "r²SCAN relaxation and single point, in our DFT code, 4 runs (150 to 151 atoms): 162 to 374 s each on 8 vCPUs (Intel Xeon).", "single points in HSE06, DD-PBE0, HISS, with the search for lower states, in our DFT code, 4 runs (150 to 151 atoms): 35 to 53 s each on one H100.", "HSE06 relaxation and single point, in our DFT code, 4 runs (150 to 151 atoms): 20 to 30 s each on one H100.", "r²SCAN force constants by finite differences, in our DFT code, 3 runs (151 atoms): 236 to 590 s each on 8 vCPUs (AMD EPYC, Intel Xeon).", "the molecule H₂ in each method, in our DFT code (2 atoms): 43 s on one H200.", "single points in r²SCAN, HSE06, DD-PBE0, HISS, with the search for lower states, in our DFT code (150 atoms): 128 s on one H100.", "single points in HSE06, with the search for lower states, in our DFT code (150 atoms): 31 s on one H100."]}